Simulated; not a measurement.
{"formula": "Mn2(CO3)3", "space_group": "P-1", "property": "refractive index and optical absorption", "method": {"name": "r²SCAN+U by independent particles, moved to HSE06's gap, without excitons, local fields, phonons or spin–orbit coupling", "program": "dft", "known_error": "We have no test on magnets, and in our tests on 54 other crystals with direct gaps over 1.2 eV, it missed the refractive index measured below the gap by 3% on average."}, "notes": ["The onsets share the error of HSE06's gap. In our tests on 44 magnetic insulators of 3d metals, HSE06 missed the measured gap, mostly an edge of absorption, by 0.7 eV on average, and was usually too wide.", "The remaining notes are on the crystal's structure and ground state.", "In our tests on oxides, the gap in r²SCAN with a U missed measured ones by 0.5 eV on average, and was about as often too wide as too narrow.", "r²SCAN+U can choose the wrong magnetic order, or give one to a crystal that really has none."], "caution": "Some of these results are doubtful; see the notes after them.", "values": {"refractive_index_at_long_wavelengths": 1.79, "electronic_permittivity": 3.2, "refractive_index_at_589_nm": 1.94, "refractive_index_at_589_nm_by_polarisation": {"at 28° from c": 1.73, "nearly perpendicular to the ac plane": 1.82, "at 32° from a": 2.22}, "birefringence_at_long_wavelengths": 0.311, "birefringence_at_589_nm": 0.49, "abbe_number": null, "onset_of_direct_absorption_at_1_per_μm_eV": 2.61, "onset_above_band_gap_eV": 0.15, "onset_of_direct_absorption_at_10_per_μm_eV": 2.67, "direct_absorption_at_589_nm_per_μm": 0, "efficiency_of_an_ideal_solar_cell_0.5_μm_thick_by_direct_absorption_percent": 10.3}, "structure": {"cell": {"a": 7.262, "b": 7.89, "c": 7.868, "alpha": 60.18, "beta": 84.7, "gamma": 89.64}, "sites": [["Mn", "2i", 0.0392, 0.174, 0.1612], ["Mn", "2i", 0.4603, 0.1697, 0.1677], ["C", "2i", 0.2403, 0.0774, 0.8731], ["C", "2i", 0.2539, 0.5388, 0.0861], ["C", "2i", 0.2559, 0.868, 0.5437], ["O", "2i", 0.0891, 0.8132, 0.6279], ["O", "2i", 0.0932, 0.0511, 0.812], ["O", "2i", 0.1048, 0.6225, 0.0562], ["O", "2i", 0.2333, 0.1621, 0.9791], ["O", "2i", 0.2515, 0.3482, 0.1579], ["O", "2i", 0.2648, 0.9859, 0.3538], ["O", "2i", 0.3979, 0.8079, 0.6302], ["O", "2i", 0.4009, 0.0396, 0.8267], ["O", "2i", 0.4129, 0.6215, 0.0623]], "relaxed_in": "r²SCAN+U (U = 1.7 eV on Mn)", "starting_structure": "a calculated one from the Alexandria database"}, "ground_state": {"method": "r²SCAN+U", "program": "dft", "energy_above_hull_meV_per_atom": 62, "magnetic_order": "antiferromagnetic"}, "notes_on_the_results": {"notes": ["Every transition is moved up by 1.45 eV, which makes the least direct gap 2.48 eV, as in HSE06. That is also its band gap, to within 0.02 eV.", "The transition across r²SCAN+U's least direct gap is forbidden or nearly so: its Kane energy 2|p|²/m is under 0.01 eV. No transition at that point up to 3.0 eV higher has a mean Kane energy of 1 eV.", "Some polarisation reaches 1 per μm at 2.59 eV, and at 2.78 eV all of them do, a spread of 0.20 eV. The first polarisation lies at 42° from c and the last at 10° from b, 83° apart.", "Up to 9 eV, the mean ε₂, smoothed, has 5 peaks, of which the lowest in energy and the most prominent are 2.2 at 2.8 eV, 2.0 at 3.4 eV, 1.8 at 6.1 eV and 2.0 at 7.0 eV.", "The mean index rises by 0.3134 from 656 to 486 nm, for an Abbe number of 3.0, which doesn't count, since the crystal absorbs at or near those wavelengths.", "Sunlight (AM1.5G) offers 6.6 mA/cm² above the band gap of 2.47 eV, of which a film 500 nm thick on a mirror, with no reflection at its front, absorbs 5.2. With only the radiative loss of a perfect absorber with that gap, a film's efficiency would be 10.3%. That is as uncertain as the absorption near the edge.", "The shift exceeds the gap that it corrects, so the strength of the absorption near the edge is uncertain. Where that absorption is strong, the index is uncertain too, even at long wavelengths. In a magnet one shift for all transitions is crude, and those within an ion's own shell, which colour many such crystals, are missing."]}, "run_times": {"this_property": ["HSE06 single point with band energies (56 atoms, 12 k-points, bands at 6 k-points, spin-polarised): 2.1 min on 32 vCPUs (AMD EPYC).", "r²SCAN+U single point with independent-particle optics, 2 runs (56 atoms, 75 k-points, spin-polarised): 6.0 min (1 k-point for the optics, 111 empty bands) and 3.1 h (206 empty bands) on 16 vCPUs (AMD EPYC).", "Together these used 52 vCPU-hours."]}}